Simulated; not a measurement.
{"material": "amorphous SiO₂/largely crystalline HfO₂ with an oxide layer of 75% B and 25% Li", "family": "dipole layers between amorphous silica and largely crystalline hafnia", "design": {"dopant": "Li", "codopant": "B", "share": 75}, "added_cations_1e14_per_cm2": {"B": 5.44, "Li": 1.81}, "method": "Learned potentials made this structure. NEP89 quenched the two films, and PET-MAD relaxed them, and then, with every mass set to 25 u, melted the middle of the stack at 5000 K, held it at 3200 K for 4.5 ps, cooled it to 1400 K in 9 ps and then to 100 K, and relaxed it. r²SCAN at 500 eV (PAW, Γ point, dipole correction) then relaxed it for up to 12 steps, towards 0.12 eV/Å. Atoms tagged 0 stayed where the potentials put them, and those tagged 2 moved as one body. The undoped stacks' and crystalline oxides' values were calculated beforehand in the DFT code, with the same PAW files. A threshold shift is the vacuum step of a blank, which is the same stack with a layer of HfO₂, less this stack's.", "check_against_measurements": "This method missed its check: for six elements, differences between mean shifts were 0.32 V off, where 0.25 was allowed and predicting no change gives 0.44. That supports a large change's direction, and not its size. The other quantities are unchecked. No measured shift was compared for B. No measured shift was compared for Li.", "limits": "There is no silicon channel, gate metal or fixed charge, and the layer was put at the interface by hand. The potentials have no explicit long-range electrostatics. PET-MAD's energies favour large dipoles more than r²SCAN's do, so it probably exaggerates differences between layers. The slab's free faces can set its gap. The melt's height is fixed by an assumed volume for each oxide, which the added thickness mostly repeats.", "note": "This is one small glass. Its step scatters from glass to glass by 0.6 to 1.2 V, depending on the layer, so only the mean of many is a prediction. A state's shares are as the DFT code divides it among the atoms, and another division would give other shares.", "zero_of_the_shifts": "The blank only adds HfO₂ to HfO₂, which should shift nothing, yet its vacuum step lies 0.26 ± 0.05 V from that of the stack with no layer, for an unknown cause. So the zero of these shifts is unsure by about that much, and those from the blank were mostly more negative than the measured ones.", "threshold_shift_of_all_cells_V": {"mean": -0.619, "standard_error": 0.096, "cells": 128, "mean_from_the_stack_with_no_layer": -0.355}, "r2SCAN": {"vacuum_step_hafnia_less_silica_eV": -1.463, "slab_gap_eV": 4.366, "highest_filled_state_shares": {"Si": 0.0, "O": 0.95, "Hf": 0.05, "B": 0.0, "Li": 0.0}, "lowest_empty_state_shares": {"Si": 0.0, "O": 0.39, "Hf": 0.6, "B": 0.01, "Li": 0.0}, "threshold_shift_V": -0.138, "largest_force_left_eV_per_angstrom": 0.112, "dopants": {"B": {"effective_coordination_number": 2.97, "oxygen_bond_angstrom": 1.369, "share_of_its_oxygens_on_Si": 0.27, "share_of_its_oxygens_on_Hf": 0.53}, "Li": {"effective_coordination_number": 3.84, "oxygen_bond_angstrom": 2.034, "share_of_its_oxygens_on_Si": 0.38, "share_of_its_oxygens_on_Hf": 0.88}}, "Si_O_Si_bridges": 43, "oxygens_on_one_Si": 10, "O_O_bonds": 0}, "structure_from_the_learned_potentials": {"cell_angstrom": [10.5, 10.5, 28.0], "elements": "Si Si Si Si O Si O O O O O O O O Si O Si O O O O Si Si O Si O Si Si O Si O Si O O Si O O Si Si O Si O O O Si O Si O O O O O O O O Si O O O Si O O O O O O Si O O O Si O O O O Hf Hf Hf O O Hf O Hf O Hf O O Hf O O Hf Hf O O Hf Hf O O Hf Hf O O O O Hf O O Hf O Hf O O Hf O O O O O O O Hf O O O O Hf Hf O O O O O Hf Hf O O O O O O O O Hf Hf B O O O O B Li B Li O B B O O O O O B", "tags": "101101010100101010011001100100000010100100011100110111110010110101011110122222222111122111122121111111221112212121212212111211212211122212122222111111111111111111", "positions_angstrom": [[5.201, 9.84, 11.775], [0.029, 0.477, 6.117], [4.249, 2.093, 11.731], [2.084, 2.276, 9.817], [0.359, 4.674, 5.477], [9.956, 3.429, 10.626], [9.82, 3.483, 7.499], [8.266, 1.309, 11.476], [0.684, 6.24, 7.687], [4.366, 8.741, 12.633], [0.181, 1.954, 5.465], [3.672, 9.9, 7.769], [0.133, 7.33, 9.978], [10.15, 7.222, 5.488], [4.397, 3.893, 9.422], [7.643, 7.976, 5.566], [10.356, 6.015, 9.094], [6.54, 6.491, 7.364], [8.519, 3.264, 5.197], [4.568, 10.008, 10.288], [1.198, 8.755, 11.91], [5.299, 6.483, 8.376], [2.772, 0.63, 7.167], [1.99, 9.992, 17.096], [8.211, 10.202, 11.309], [7.267, 3.893, 7.419], [9.726, 9.904, 8.637], [3.062, 3.301, 14.304], [4.418, 3.445, 7.868], [9.18, 8.419, 5.993], [9.658, 9.838, 5.317], [4.358, 3.107, 6.298], [4.987, 6.878, 5.286], [2.139, 1.494, 8.395], [9.702, 6.886, 15.188], [1.559, 10.446, 6.325], [4.044, 7.92, 18.802], [0.732, 6.16, 6.057], [6.57, 6.749, 5.776], [5.167, 7.966, 8.974], [3.713, 6.039, 5.948], [9.44, 8.628, 7.612], [3.912, 6.239, 7.552], [5.062, 2.908, 10.549], [3.977, 9.051, 9.143], [5.949, 5.294, 16.895], [8.556, 4.02, 8.374], [9.779, 0.637, 7.561], [5.043, 0.842, 12.378], [0.323, 5.833, 15.636], [2.232, 6.563, 5.555], [0.542, 2.301, 10.283], [5.221, 5.306, 9.505], [6.786, 9.526, 11.674], [8.579, 3.242, 9.764], [1.174, 8.529, 10.308], [7.074, 5.351, 5.126], [8.817, 5.601, 8.697], [9.433, 3.269, 12.183], [9.993, 3.36, 5.888], [0.176, 4.824, 10.198], [2.884, 1.542, 11.02], [3.708, 4.437, 5.6], [0.608, 9.801, 9.464], [3.584, 1.677, 6.209], [10.273, 7.808, 14.005], [7.146, 3.866, 5.794], [2.78, 3.769, 9.716], [2.66, 8.281, 9.72], [8.536, 9.955, 9.731], [0.143, 9.116, 13.11], [5.812, 2.971, 5.564], [0.723, 0.296, 19.34], [0.761, 6.766, 22.821], [7.764, 6.766, 22.814], [4.264, 0.147, 21.344], [6.013, 2.812, 22.444], [7.763, 0.149, 21.345], [6.013, 4.282, 21.052], [9.515, 6.811, 20.859], [9.512, 2.811, 22.451], [6.441, 7.583, 17.143], [2.31, 5.889, 15.292], [5.614, 6.819, 15.096], [1.013, 0.952, 15.671], [6.014, 6.81, 20.859], [9.514, 4.282, 21.06], [4.313, 4.146, 17.549], [3.956, 2.198, 17.844], [4.032, 5.275, 19.202], [7.93, 9.334, 16.836], [7.764, 5.397, 21.341], [7.759, 3.959, 22.872], [6.027, 3.443, 18.652], [0.764, 5.399, 21.347], [8.159, 1.649, 15.297], [6.189, 9.985, 17.723], [8.105, 8.457, 18.897], [7.624, 4.075, 17.643], [2.498, 0.913, 18.602], [1.168, 2.027, 17.543], [2.485, 5.097, 17.247], [2.51, 1.562, 20.862], [2.512, 9.535, 21.06], [9.642, 1.371, 18.679], [8.102, 4.063, 15.618], [1.792, 4.303, 14.061], [0.761, 0.149, 21.347], [6.015, 1.559, 20.861], [5.868, 8.406, 18.965], [2.509, 6.813, 20.863], [3.878, 4.244, 15.393], [4.263, 5.398, 21.343], [8.152, 5.61, 18.898], [4.265, 6.764, 22.817], [7.686, 2.323, 13.518], [9.512, 9.534, 21.055], [4.264, 3.957, 22.87], [4.336, 0.159, 19.29], [6.014, 9.531, 21.055], [5.933, 1.383, 18.62], [7.799, 0.734, 19.278], [6.533, 4.916, 13.978], [0.762, 1.517, 22.822], [7.64, 10.236, 15.139], [9.538, 7.072, 18.765], [2.513, 2.811, 22.447], [10.077, 2.141, 15.066], [7.762, 9.208, 22.872], [0.76, 9.209, 22.872], [0.666, 5.686, 19.199], [2.326, 7.609, 16.677], [2.496, 6.599, 18.68], [2.512, 8.062, 22.448], [4.264, 9.206, 22.871], [0.763, 3.959, 22.874], [9.356, 3.242, 18.183], [7.763, 1.516, 22.821], [0.913, 8.194, 18.389], [4.262, 1.515, 22.816], [2.513, 4.284, 21.058], [9.512, 1.562, 20.865], [6.013, 8.06, 22.444], [9.512, 8.06, 22.445], [7.69, 4.994, 14.708], [3.908, 3.098, 12.948], [5.07, 6.475, 12.872], [9.222, 7.66, 16.572], [9.425, 0.262, 16.984], [8.417, 2.287, 12.406], [0.666, 4.022, 17.848], [4.126, 7.485, 13.148], [10.488, 3.673, 13.984], [9.312, 9.593, 12.316], [1.703, 8.645, 17.329], [5.736, 6.026, 13.952], [8.405, 6.154, 14.55], [2.556, 1.899, 14.923], [7.073, 2.033, 16.941], [3.062, 7.136, 13.915], [0.709, 10.17, 14.177], [5.995, 6.57, 16.375]]}, "structure_after_r2SCAN": {"cell_angstrom": [10.5, 10.5, 28.0], "elements": "Si Si Si Si O Si O O O O O O O O Si O Si O O O O Si Si O Si O Si Si O Si O Si O O Si O O Si Si O Si O O O Si O Si O O O O O O O O Si O O O Si O O O O O O Si O O O Si O O O O Hf Hf Hf O O Hf O Hf O Hf O O Hf O O Hf Hf O O Hf Hf O O Hf Hf O O O O Hf O O Hf O Hf O O Hf O O O O O O O Hf O O O O Hf Hf O O O O O Hf Hf O O O O O O O O Hf Hf B O O O O B Li B Li O B B O O O O O B", "tags": "101101010100101010011001100100000010100100011100110111110010110101011110122222222111122111122121111111221112212121212212111211212211122212122222111111111111111111", "positions_angstrom": [[5.262, 9.998, 11.721], [0.029, 0.477, 6.117], [4.276, 2.196, 11.685], [2.11, 2.287, 9.807], [0.359, 4.674, 5.477], [9.994, 3.438, 10.57], [9.82, 3.483, 7.499], [8.592, 1.243, 11.596], [0.684, 6.24, 7.687], [4.373, 8.951, 12.56], [0.181, 1.954, 5.465], [3.672, 9.9, 7.769], [0.199, 7.33, 9.982], [10.15, 7.222, 5.488], [4.404, 3.917, 9.399], [7.643, 7.976, 5.566], [10.362, 6.032, 9.082], [6.54, 6.491, 7.364], [8.519, 3.264, 5.197], [4.678, 10.106, 10.209], [1.308, 8.861, 11.836], [5.299, 6.483, 8.376], [2.772, 0.63, 7.167], [2.062, 10.342, 16.853], [8.326, 10.165, 11.371], [7.267, 3.893, 7.419], [9.726, 9.904, 8.637], [3.049, 3.595, 14.114], [4.418, 3.445, 7.868], [9.18, 8.419, 5.993], [9.658, 9.838, 5.317], [4.358, 3.107, 6.298], [4.987, 6.878, 5.286], [2.139, 1.494, 8.395], [9.802, 7.034, 15.102], [1.559, 10.446, 6.325], [4.059, 8.346, 18.571], [0.732, 6.16, 6.057], [6.57, 6.749, 5.776], [5.203, 7.976, 8.964], [3.713, 6.039, 5.948], [9.44, 8.628, 7.612], [3.912, 6.239, 7.552], [5.105, 2.914, 10.47], [4.043, 9.086, 9.136], [6.013, 5.667, 16.582], [8.556, 4.02, 8.374], [9.779, 0.637, 7.561], [5.087, 0.979, 12.352], [0.276, 5.932, 15.754], [2.232, 6.563, 5.555], [0.568, 2.296, 10.27], [5.231, 5.319, 9.504], [6.839, 9.652, 11.707], [8.596, 3.214, 9.75], [1.24, 8.548, 10.254], [7.074, 5.351, 5.126], [8.817, 5.601, 8.697], [9.472, 3.38, 12.12], [9.993, 3.36, 5.888], [0.213, 4.821, 10.136], [2.911, 1.579, 11.026], [3.708, 4.437, 5.6], [0.648, 9.788, 9.391], [3.584, 1.677, 6.209], [10.718, 7.814, 14.02], [7.146, 3.866, 5.794], [2.791, 3.786, 9.708], [2.74, 8.305, 9.72], [8.588, 9.948, 9.776], [0.282, 9.149, 13.056], [5.812, 2.971, 5.564], [0.785, 0.698, 19.089], [0.819, 7.184, 22.567], [7.823, 7.184, 22.56], [4.322, 0.565, 21.09], [6.071, 3.23, 22.19], [7.822, 0.567, 21.091], [6.072, 4.7, 20.798], [9.574, 7.229, 20.605], [9.571, 3.229, 22.197], [6.437, 7.965, 16.882], [2.254, 6.164, 15.11], [5.862, 7.183, 14.749], [0.991, 1.231, 15.446], [6.073, 7.228, 20.604], [9.572, 4.701, 20.806], [4.398, 4.543, 17.323], [3.993, 2.621, 17.64], [4.119, 5.699, 18.956], [7.956, 9.66, 16.603], [7.822, 5.815, 21.087], [7.818, 4.377, 22.618], [6.107, 3.841, 18.412], [0.822, 5.817, 21.093], [8.149, 1.953, 15.083], [6.254, 10.368, 17.497], [8.135, 8.817, 18.654], [7.68, 4.452, 17.376], [2.552, 1.299, 18.328], [1.181, 2.362, 17.258], [2.569, 5.473, 17.045], [2.568, 1.981, 20.608], [2.571, 9.953, 20.806], [9.701, 1.756, 18.423], [8.148, 4.35, 15.34], [1.77, 4.591, 13.849], [0.82, 0.567, 21.093], [6.074, 1.977, 20.607], [5.89, 8.8, 18.726], [2.568, 7.232, 20.609], [3.856, 4.566, 15.178], [4.322, 5.816, 21.089], [8.21, 5.985, 18.621], [4.323, 7.182, 22.563], [7.577, 2.534, 13.299], [9.571, 9.952, 20.801], [4.322, 4.375, 22.616], [4.388, 0.55, 19.034], [6.072, 9.95, 20.8], [5.986, 1.773, 18.38], [7.858, 1.125, 19.026], [6.674, 5.225, 13.64], [0.821, 1.935, 22.568], [7.646, 10.545, 14.913], [9.591, 7.445, 18.524], [2.572, 3.229, 22.193], [10.066, 2.382, 14.755], [7.82, 9.626, 22.618], [0.818, 9.627, 22.618], [0.726, 6.093, 18.966], [2.322, 7.948, 16.427], [2.551, 6.989, 18.442], [2.57, 8.48, 22.194], [4.322, 9.624, 22.617], [0.822, 4.377, 22.62], [9.398, 3.612, 17.894], [7.822, 1.934, 22.567], [0.92, 8.591, 18.123], [4.321, 1.933, 22.562], [2.572, 4.702, 20.804], [9.571, 1.98, 20.611], [6.072, 8.478, 22.19], [9.571, 8.478, 22.191], [7.802, 5.276, 14.406], [3.936, 3.315, 12.798], [5.074, 6.679, 12.621], [9.225, 7.953, 16.333], [9.457, 0.608, 16.74], [8.49, 2.368, 12.344], [0.63, 4.496, 17.395], [4.154, 7.676, 12.986], [10.506, 3.903, 13.736], [9.342, 9.357, 12.332], [1.734, 9.009, 17.074], [5.869, 6.322, 13.643], [8.58, 6.401, 14.256], [2.534, 2.191, 14.717], [7.081, 2.402, 16.704], [3.119, 7.321, 13.768], [0.706, 10.325, 14.048], [6.09, 6.944, 16.065]]}, "run_times": ["melt and quench of 2 cells with the learned potential PET-MAD, 64 runs (162 atoms): 2,270 to 5,914 s each on 4 vCPUs (AMD EPYC, Intel Xeon).", "r²SCAN relaxation, 128 runs (162 atoms): 100 to 643 s each on 16 vCPUs (AMD EPYC, Intel Xeon).", "HSE06 single point, 4 runs (162 atoms): 391 to 588 s each on 16 vCPUs (AMD EPYC)."]}